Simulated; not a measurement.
{"what": "The least recoil energy that knocks Cl off a surface, as in sputtering and in the ion step of plasma atomic layer etching", "surface": "a rearranged form of amorphous SiO₂ with OH, then modified (OH replaced by Cl: 1 in the cell, or 0.7 per nm²)", "kick": "It's given to the Cl atom, along the outward normal.", "series": "Other records change the material, its ending, the modifier, its coverage, the kicked atoms or the angle.", "method": "Born–Oppenheimer molecular dynamics in plane-wave PAW DFT, with r²SCAN in VASP, a cutoff of 400 eV and no dipole correction. It has Γ alone, Gaussian smearing of 0.08 eV, whose free energy it follows, and the PAW files Cl, H, O and Si.", "search": "The kicked atoms are given one common velocity, and the rest start still, at 0 K. Velocity Verlet moves them on VASP's forces, with no thermostat and a time step that keeps each move under about 0.1 Å. As bonds stretch, the electrons are solved again from spin-polarised starts, and a lower state is taken. A trial near the threshold then goes back to about where that state became the lower. The energy that it still gains is added to the outward motion of the kicked atoms and their ligands. A trial ends once the leading atom has turned back, or has come clear, with whatever it carries, by 2.5 Å more than the covalent radii's sum and at least 4 Å, or by 0.8 Å less once it's over the whole slab and pulled by under 0.2 eV/Å. One that does neither in 1.6 ps or 700 steps, or that nears the slab's next image, counts as not leaving. One that is clear counts as leaving if it has energy to spare. That is its kinetic energy along the normal, less the binding that remains and the numerical drift of the total energy, of which a hot molecule, or one with atoms that weren't kicked, is charged only its rise's share. The binding comes from the slab and the fragment calculated apart, each neutral and as it stands. Kicks are tried until one that takes it off and one that doesn't lie within 6%. That assumes that a stronger kick never does less, which can fail where the atom runs into others or can take them with it. Where that seemed likely, a weaker kick was tried too.", "limits": "This is one site and one direction, and counts only the first flight. What leaves is taken to be neutral, and the electrons stay in their lowest state that was found. Their total spin is free to change, which a real flight may be too quick for, and would then cost more. There are no vibrations, which would spread the threshold, and no spin–orbit coupling, which would lower it for a heavy open-shell atom. It isn't the ion energy at which sputtering begins, since an ion passes on only part of its energy, and that has to be turned outwards.", "check_against_measurements": "Three thresholds in r²SCAN were checked against electron-beam damage. A threshold's largest part is the energy to free an atom, which was checked by 24 elements' cohesive energies, without zero-point or spin–orbit terms. In r²SCAN those are a mean of 0.36 eV (6%) off, and the differences between elements 0.51 eV (25%), of which 94% have the right sign. The three thresholds meet the marks that were set beforehand, and those differences miss theirs, of 20%. Neither check has a surface of this sort, so it's unchecked.", "slab": "ClH₁₁O₅₉Si₂₉, over 145 Å². The slab was cut from a glass that the learned potential PET-MAD-S 1.6 quenched from the melt, and that r²SCAN+rVV10 relaxed to zero stress. Its lower part is held, and the cut bonds there are capped with H or OH. That potential chose which silanols to condense, and annealed the top, and r²SCAN+rVV10 then chose among several forms. This is one patch of 1.5 nm² of one glass, whose sites differ from each other and from other patches'. It has strained small rings, and hollows about 5 Å deep. All that, and any count in its name, describes the surface as it was first made. A further search with nothing added, on learned potentials and then in DFT, found a rearranged form, which is the start here. Its energy against the first, in eV a cell, is -1.62 in r²SCAN+rVV10, -2.00 in RPBE and -1.62 in rev-vdW-DF2. Back bonds broken: 3 Si–O. New ones: 2 Si–O. A real surface needn't have this form. The modified layer is the lowest, in r²SCAN+rVV10 in our DFT code, of those that learned potentials proposed after 3,647 trial structures. A plasma leaves a layer that is less ordered, and often thicker. Its lattice is r²SCAN+rVV10's, from our DFT code. Its free atoms were relaxed in r²SCAN in VASP, to a largest force of 0.02 eV/Å.", "threshold_in_r²SCAN": {"eV": 6.2, "between_eV": [5.883, 6.207], "found": "where the spare energy vanishes, by interpolation", "the_Cl_leaves_just_above_it_as": "Cl", "ratio_to_the_frozen_removal_energy": 1.23}, "the_kicked_atoms": {"about": "In r²SCAN, before the kick. Bonds are judged by distance, up to 1.25 times the covalent radii's sum, but none is counted between a compound's cations, and only one for an H on a non-metal. Bader's charges scatter by about 0.1 e between like atoms.", "kicked_mass_Da": 35.5, "depth_of_the_Cl_under_the_highest_atom_Å": 0.81, "bonds_to_the_rest_Å": {"Cl–Si": [2.02]}, "Bader_charges_e": {"the_kicked_Cl": -0.74, "mean_of_the_atoms_that_hold_it": {"Si": 3.17}}, "the_slab's_gap_on_these_k_points_eV": 6.44}, "frozen_removal_energy": {"about": "The energy to take the kicked atoms far away with every atom frozen, theirs and the slab's, as single points on the r²SCAN structure. The slab and the free atoms are each neutral, and each the lowest that a few starting spins led to. The other methods start from r²SCAN's electronic states, and only rVV10 has long-range dispersion. Nothing relaxes, so it's more than a desorption energy.", "eV": {"r²SCAN": 5.03, "r²SCAN+rVV10": 5.11, "PBEsol": 5.27, "RPBE": 4.74, "HSE06": 5.02}, "the_methods": "agree that it costs energy", "spread_eV": 0.53, "spread_%_of_r²SCAN's": 10.6, "moments_in_r²SCAN_μB": {"free Cl": 1, "the slab that is left": 1.0}}, "trials_in_r²SCAN": [{"kick_eV": 5.883, "outcome": "Cl comes clear, but would fall back", "after_fs": 165, "steps_calculated": 116, "highest_rise_Å": 2.97, "kinetic_energy_along_the_normal_eV": 0.02, "binding_that_remains_eV": 0.38, "spare_eV": -0.39, "gained_by_changes_of_spin_state_eV": 0.03, "drift_of_the_total_energy_%_of_the_kick": 0.4}, {"kick_eV": 6.207, "outcome": "Cl leaves", "after_fs": 114, "steps_calculated": 82, "highest_rise_Å": 3.15, "kinetic_energy_along_the_normal_eV": 0.35, "binding_that_remains_eV": 0.3, "spare_eV": 0.01, "gained_by_changes_of_spin_state_eV": 0.03, "drift_of_the_total_energy_%_of_the_kick": 0.7}, {"kick_eV": 6.548, "outcome": "Cl leaves", "after_fs": 96, "steps_calculated": 70, "highest_rise_Å": 3.17, "kinetic_energy_along_the_normal_eV": 0.76, "binding_that_remains_eV": 0.38, "spare_eV": 0.33, "gained_by_changes_of_spin_state_eV": 0.02, "drift_of_the_total_energy_%_of_the_kick": 0.6}, {"kick_eV": 7.335, "outcome": "Cl leaves", "after_fs": 76, "steps_calculated": 55, "highest_rise_Å": 3.15, "kinetic_energy_along_the_normal_eV": 1.7, "binding_that_remains_eV": 0.42, "spare_eV": 1.23, "gained_by_changes_of_spin_state_eV": 0.03, "drift_of_the_total_energy_%_of_the_kick": 0.6}], "the_slowest_flight_that_left": {"about": "In r²SCAN, after the kick of 6.207 eV. The rise, the kinetic energy and the pull are along the normal, for the centre of mass of the kicked atoms with any ligands that hung on them, less any that have broken away. Their moment is that within the PAW spheres, which hold only part of it.", "columns": ["fs", "rise_Å", "kinetic_energy_eV", "the_cell's_potential_energy_eV", "pull_back_eV_per_Å", "moment_μB"], "rows": [[10.3, 0.58, 4.98, 1.16, 3.16, 0.0], [19.3, 1.01, 3.6, 2.37, 3.12, 0.0], [32.8, 1.53, 2.09, 3.71, 2.61, 0.0], [49.3, 2.01, 1.13, 4.52, 1.43, 0.4], [73.3, 2.51, 0.62, 5.06, 0.68, 0.46], [104.8, 3.02, 0.38, 5.15, 0.26, 0.53]], "hardest_pull_eV_per_Å": 3.22, "at_a_rise_of_Å": 0.73, "as_Cl_comes_clear": {"angle_from_the_normal_deg": 43, "kinetic_energy_of_its_sideways_motion_eV": 0.3, "kinetic_energy_of_the_slab_eV": 0.41, "largest_move_of_an_atom_of_the_slab_Å": 0.34}}, "least_energy_of_a_particle_that_could_give_the_kick": {"about": "By the kinematics of one elastic head-on collision, from the r²SCAN threshold. They hold only for one direct hit from behind the atom, as by an electron that has crossed a thin foil, and aren't thresholds for a plasma's ions.", "an_ion_eV": {"He": 17.0, "Ne": 6.7, "Ar": 6.22, "Kr": 7.41, "Xe": 9.25}, "an_electron_keV": 91.8}, "tests_of_the_method": {"The frozen removal energy in r²SCAN on a shifted 2×2 mesh": {"eV": 5.03, "difference_eV": 0.0, "difference_%": 0.0}}, "structure": {"about": "In Å, with atoms counted from 0.", "cell": [[12.048, 0.0, 0.0], [-0.184, 12.041, 0.0], [0.0, 0.0, 25.2]], "symbols": ["O", "Si", "Si", "Si", "O", "Si", "O", "O", "O", "O", "O", "O", "O", "O", "O", "O", "Si", "Si", "Si", "Si", "Si", "O", "O", "O", "O", "O", "H", "H", "O", "O", "H", "H", "H", "H", "Si", "Si", "O", "O", "O", "O", "O", "Si", "O", "O", "O", "O", "Si", "Si", "O", "Si", "Si", "O", "O", "O", "Si", "O", "O", "Si", "O", "O", "Si", "O", "Si", "Si", "Si", "O", "Si", "O", "O", "O", "O", "O", "O", "H", "O", "H", "O", "O", "Si", "O", "O", "Si", "Si", "O", "O", "Si", "O", "Si", "Si", "O", "O", "O", "O", "H", "O", "O", "H", "O", "Cl", "H"], "positions": [[8.161, 3.645, 3.092], [6.606, 3.958, 3.436], [6.571, 8.685, 3.449], [0.771, 0.764, 3.654], [7.192, 10.182, 3.744], [9.444, 3.98, 4.027], [5.076, 8.57, 4.086], [7.549, 7.546, 4.092], [5.941, 2.668, 4.148], [2.237, 0.405, 4.21], [6.488, 5.182, 4.481], [9.145, 0.083, 4.704], [11.695, 0.874, 4.784], [9.067, 5.368, 4.81], [3.884, 10.753, 4.875], [9.703, 2.679, 4.951], [7.654, 6.183, 4.968], [7.948, 10.878, 5.0], [10.2, 1.178, 5.301], [4.285, 9.267, 5.312], [3.326, 0.06, 5.346], [8.806, 9.659, 5.647], [2.968, 8.441, 5.835], [6.863, 11.426, 6.101], [5.329, 9.28, 6.562], [2.308, 11.819, 6.685], [5.891, 4.253, 2.189], [6.495, 8.504, 2.0], [0.771, 2.226, 2.933], [0.269, 11.59, 2.618], [10.634, 4.226, 3.212], [2.94, 4.14, 3.884], [1.397, 2.37, 2.221], [11.44, 11.547, 2.236], [2.837, 4.258, 5.332], [5.25, 2.552, 5.595], [4.43, 1.179, 5.622], [2.691, 5.837, 5.591], [4.24, 3.75, 5.961], [1.637, 3.426, 6.063], [7.466, 6.448, 6.532], [2.987, 7.022, 6.623], [6.454, 2.628, 6.632], [10.245, 1.147, 6.939], [4.473, 6.907, 7.282], [11.497, 3.356, 7.569], [1.064, 3.204, 7.574], [7.007, 11.559, 7.72], [8.811, 3.271, 7.678], [10.202, 2.459, 7.913], [7.378, 2.545, 7.914], [1.88, 6.959, 7.785], [7.716, 0.98, 8.177], [8.129, 10.458, 8.103], [2.084, 0.227, 8.183], [1.457, 1.736, 8.134], [0.837, 11.174, 8.732], [11.459, 10.423, 8.989], [5.603, 11.385, 8.505], [3.222, 12.342, 9.126], [1.441, 5.94, 8.963], [11.949, 6.313, 9.302], [4.666, 11.923, 9.73], [9.516, 2.726, 10.849], [2.037, 7.297, 11.507], [5.575, 1.108, 10.502], [11.443, 7.482, 10.327], [2.324, 6.23, 10.298], [2.745, 8.719, 11.178], [11.569, 8.944, 9.654], [1.638, 4.395, 8.521], [4.46, 10.721, 10.8], [2.713, 6.798, 12.893], [2.542, 5.908, 13.215], [10.566, 11.289, 10.014], [10.413, 12.231, 9.847], [8.038, 2.105, 11.065], [10.213, 2.071, 9.509], [9.235, 9.618, 7.239], [10.708, 10.205, 7.542], [9.184, 8.077, 7.725], [5.214, 8.249, 7.845], [7.936, 7.073, 7.931], [6.652, 7.901, 8.473], [4.304, 8.837, 9.037], [4.212, 9.131, 10.624], [9.965, 7.011, 10.797], [8.875, 5.83, 10.521], [6.485, 2.44, 10.649], [7.603, 5.968, 11.532], [5.324, 8.239, 11.433], [5.807, 3.429, 11.722], [8.362, 5.95, 8.989], [7.023, 6.739, 11.412], [6.604, 3.162, 9.187], [9.485, 4.342, 10.739], [5.016, 7.916, 12.291], [0.425, 7.476, 11.597], [10.675, 2.191, 12.409], [6.262, 4.278, 11.85]], "held_atoms": [0, 1, 2, 3, 4, 5, 6, 7, 8, 9, 10, 11, 12, 13, 14, 15, 16, 17, 18, 19, 20, 21, 22, 23, 24, 25, 26, 27, 28, 29, 30, 31, 32, 33], "kicked_atoms": [98], "direction_of_the_kick": [0, 0, 1], "moves_of_over_0.2_Å_by_the_end_of_the_trial_at_6.207_eV": {"O 45": [0.07, -0.05, 0.19], "H 73": [-0.16, 0.12, 0.17], "H 96": [0.22, 0.24, 0.08], "Cl 98": [-1.05, 0.56, 3.15], "H 99": [-0.1, -0.11, 0.27]}}, "run_times": ["r²SCAN relaxation in VASP (100 atoms): 1,074 s on 16 vCPUs (Intel Xeon).", "single point in VASP (r²SCAN), 8 runs (99 to 100 atoms): 137 to 798 s each on 16 vCPUs (AMD EPYC, Intel Xeon).", "single points of a free atom or molecule in VASP, in several spin states (r²SCAN) (1 atoms): 31 s on 16 vCPUs (AMD EPYC).", "a leg of a r²SCAN trajectory in VASP, 8 runs (100 atoms): 3,236 to 4,979 s each on 16 vCPUs (AMD EPYC, Intel Xeon).", "single points in VASP (r²SCAN, r²SCAN+rVV10, PBEsol, RPBE), 2 runs (99 to 100 atoms): 191 to 316 s each on 16 vCPUs (AMD EPYC, Intel Xeon).", "single points of a free atom or molecule in VASP, in several spin states (r²SCAN, r²SCAN+rVV10, PBEsol, RPBE) (1 atoms): 41 s on 16 vCPUs (AMD EPYC).", "r²SCAN single point in VASP, with Bader's charges by critic2 (100 atoms): 257 s on 16 vCPUs (AMD EPYC).", "single points in VASP (r²SCAN, HSE06), 2 runs (99 to 100 atoms): 493 to 1,312 s each on 16 vCPUs (AMD EPYC).", "single points of a free atom or molecule in VASP, in several spin states (r²SCAN, HSE06) (1 atoms): 42 s on 16 vCPUs (Intel Xeon)."]}